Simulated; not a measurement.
{"formula": "Ba2RuIrSi2", "space_group": "P-4m2", "property": "a calculation that gave no result", "of": {"calculation": "magnetocrystalline anisotropy", "settings": {"functional": "r2SCAN", "self-consistent": false}}, "method": {"name": "magnetocrystalline anisotropy, for the crystal as relaxed in r²SCAN+rVV10", "program": "dft"}, "notes": ["The remaining notes are on the crystal's structure and ground state.", "r²SCAN+rVV10 can give a metal moments that are too large, or that the real one lacks, and can choose the wrong order."], "structure": {"cell": {"a": 4.198, "c": 9.465}, "sites": [["Ba", "2g", 0, 0.5, 0.2906], ["Ru", "1a", 0, 0, 0], ["Ir", "1b", 0.5, 0.5, 0], ["Si", "2g", 0, 0.5, 0.8828]], "relaxed_in": "r²SCAN+rVV10", "starting_structure": "a calculated one from the Open Quantum Materials Database"}, "ground_state": {"method": "r²SCAN+rVV10", "program": "dft", "energy_above_hull_meV_per_atom": 0, "magnetic_order": "ferromagnetic", "kind_of_order_is_decided_in_this_method": false}, "notes_on_the_results": {"notes": ["The anisotropy is not settled, since the spins' response to spin–orbit coupling could not be solved."]}, "run_times": {"this_calculation": ["r²SCAN single point with force-theorem magnetic anisotropy, stopped by an error (6 atoms, 324 k-points, spin-polarised): 32 s on 16 vCPUs (AMD EPYC)."]}}